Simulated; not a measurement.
{"formula": "CsRbHgF6", "space_group": "P3m1", "property": "magnetic ordering temperature, exchange couplings and magnons", "method": {"name": "r²SCAN fit to collinear orders' energies, with a classical Monte Carlo", "program": "The DFT code and UppASD 6.0.2", "known_error": "Our tests had too few crystals with such spins to give its error."}, "notes": ["These values belong to the calculated collinear order, which may well not be the real one, and another order would have others.", "The couplings are from the energies of collinear orders, with the relaxed crystal held. 12 runs were made, in cells of up to 36 atoms. The k-meshes have 18 to 36 points.", "The model leaves out anisotropy, which can hold a collinear order against a small gain.", "The Curie–Weiss temperature is much rougher than an ordering temperature, and can have the wrong sign where couplings compete.", "A coupling's neighbours are the number of such pairs that an atom of its first site has, on average.", "With the same couplings, quantum spins S would have mean-field and Curie–Weiss temperatures (S + 1)/S times as large as these classical ones.", "The values leave out spin–orbit coupling.", "The remaining notes are on the crystal's structure and ground state.", "The gap of a halide in r²SCAN is typically 25 to 35% too narrow, by our tests.", "r²SCAN can choose the wrong magnetic order, or give one to a crystal that really has none."], "caution": "Some of these results are doubtful; see the notes after them.", "values": {"neel_temperature_K": null, "mean_field_temperature_K": null, "curie_weiss_temperature_K": -14, "model_keeps_the_order": false, "magnon_bandwidth_meV": null, "mean_spins_with_what_they_induce_μB": {"Hg": 2.0}, "chief_couplings": [{"pair": "Hg–Hg", "distance_Å": 4.91, "neighbours": 2, "spins": "opposed", "J_meV": 0.01}, {"pair": "Hg–Hg", "distance_Å": 6.24, "neighbours": 6, "spins": "67% opposed", "J_meV": -0.67}, {"pair": "Hg–Hg", "distance_Å": 7.94, "neighbours": 12, "spins": "33% opposed", "J_meV": 0.03}]}, "structure": {"cell": {"a": 6.241, "c": 4.905}, "sites": [["Cs", "1a", 0, 0, 0], ["Rb", "1b", "1/3", "2/3", 0.4285], ["Hg", "1c", "2/3", "1/3", 0.7125], ["F", "3d", 0.5017, 0.4983, 0.9326], ["F", "3d", 0.828, 0.172, 0.4818]], "relaxed_in": "r²SCAN", "starting_structure": "a calculated one from the Alexandria database"}, "ground_state": {"method": "r²SCAN", "program": "dft", "energy_above_hull_meV_per_atom": 2, "magnetic_order": "antiferromagnetic"}, "notes_on_the_results": {"notes": ["No d or f shell in it has a moment of over 0.25 μB, so the model takes the atoms with the largest moments for its spins. Such moments needn't act as rigid spins, so its temperatures may be far off.", "They are fitted to E = −Σ J e·e over pairs of unit vectors, so a positive J favours parallel spins. There are 3 couplings, out to 7.9 Å, which take in those of longer bonds. The fit misses the energies by 0.00 meV per spin, where those energies span 3.0 meV per spin.", "All of one atom's couplings add up to: Hg +1.46 meV. In such a sum each counts as positive where it favours this order. In the model, parallel spins lie 2.5 meV per spin above this order, with the structure held.", "Cooled in UppASD, the model ends in a spiral or canted state, 0.37 meV per spin below this order. That gain is 33.6% of the cooled state's energy. In that state the Hg–Hg pairs at 6.24 Å that are parallel in this order have a mean cosine of −0.50, and the Hg–Hg pairs at 6.24 Å that are opposed in this order have a mean cosine of −0.50.", "In a classical Monte Carlo (UppASD) the cooled state orders at 4.0 K, against 8.5 K in mean field. Since that state isn't the collinear order that was calculated, neither of its temperatures is given as a value."]}, "run_times": {"this_property": ["r²SCAN single point, 6 runs (18 atoms, spin-polarised): from 17 s (36 k-points) to 47 s (30 k-points) on 4 vCPUs (Intel Xeon), summing to 2.8 min.", "r²SCAN single point, 6 runs (36 atoms, spin-polarised): from 20 s to 43 s (both of those: 18 k-points) on 16 vCPUs (Intel Xeon), summing to 3.1 min.", "UppASD, classical Heisenberg Monte Carlo temperature scan with the model's ground state (2 spins and 20 couplings per cell, supercells of some thousands of spins): 16 s on 16 vCPUs (Intel Xeon).", "Together these used 66 vCPU-minutes."]}}